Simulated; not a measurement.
{"formula": "K3Dy2YTe6", "space_group": "C2/m", "property": "pair of antisites", "of": {"defect": "Dy and Y on each other's sites", "charge": 0}, "method": {"name": "r²SCAN+rVV10 supercell, relaxed in a fixed cell", "program": "our DFT code", "known_error": "It wasn't checked against measurement; in our tests larger cells changed it by up to 0.52 eV, and may change it by more where the two atoms aren't neighbours or leave their sites."}, "notes": ["Two nearby atoms of unlike elements, from among Dy, K, Te and Y, were exchanged in a supercell of 60 atoms that repeats every 13.1 Å, and all atoms were relaxed in the fixed cell.", "Only the neutral defect was calculated, though in a crystal with a gap a charged one may cost less.", "An element's sites are numbered in the order in which the structure lists them.", "The values leave out spin–orbit coupling.", "The remaining notes are on the crystal's structure and ground state.", "Dy is calculated as trivalent, with its 4f electrons held in the core, so their moment and levels are left out. Its PAW file is pslibrary's, regenerated with an added f projector that was set by agreement with VASP.", "The gap in r²SCAN+rVV10 is typically 20 to 30% too narrow, by our tests.", "With spin–orbit coupling a gap in r²SCAN+rVV10 is usually too narrow, so it needn't be nearer the real one than the gap without.", "The ground state's values with spin–orbit coupling are our DFT code's without it, plus the changes that VASP finds in r²SCAN, since our DFT code can't add it with our PAW files that hold 4f electrons in the core."], "caution": "The crystal's structure or ground state is in some doubt; see the notes after the results.", "structure": {"cell": {"a": 7.717, "b": 13.366, "c": 8.498, "beta": 107.62}, "sites": [["K", "2a", 0, 0, 0], ["K", "4g", 0, 0.3335, 0], ["Dy", "4h", 0, 0.1667, 0.5], ["Y", "2d", 0, 0.5, 0.5], ["Te", "4i", 0.2365, 0, 0.7115], ["Te", "8j", 0.2375, 0.333, 0.7116]], "relaxed_in": "r²SCAN+rVV10", "starting_structure": "a calculated one from the Alexandria database"}, "values": {"energy_to_exchange_two_nearby_atoms_eV": 0.0}, "ground_state": {"method": "r²SCAN+rVV10", "program": "our DFT code", "energy_above_hull_meV_per_atom": 0, "magnetic_order_without_4f_moments": "none"}, "notes_on_the_results": {"notes": ["The cheapest pair that stays exchanged is Dy–Y (4.46 Å), whose exchange takes 0.00 eV.", "The mean distance to the atoms that were nearest to each site goes from 3.09 to 3.09 Å with Y on Dy's site (6 Te) and from 3.10 to 3.09 Å with Dy on Y's site (6 Te).", "The crystal's gap in r²SCAN+rVV10 is 1.56 eV, and the swap leaves no level deep in it, and no free electrons or holes.", "A learned potential (PET-OMat) gave DFT its first guesses, and found no other low minimum by pushing the atoms around this pair, leaving aside any in which it goes back. Also relaxed: K1–Te2 (5.65 Å) from a pushed guess, 7.36 eV higher; K2–Te2 (5.65 Å), 7.38 eV higher; K1–Te1 (5.66 Å) from its first guess, 7.48 eV higher; K1–Te1 (5.76 Å) from a pushed guess, 7.54 eV higher; K2–Te2 (5.76 Å) from a pushed guess, 7.55 eV higher; K1–Te1 (5.66 Å) from a pushed guess, 7.59 eV higher; K2–Te2 (5.76 Å) from its first guess, 7.65 eV higher; K1–Te2 (5.65 Å) from its first guess, 7.70 eV higher; K1–Te1 (5.76 Å) from its first guess, 7.91 eV higher. Dy–Te1 (3.09 Å), Dy–Te2 (3.09 Å), Te1–Y (3.09 Å), K1–Te2 (3.48 Å), K2–Te1 (3.48 Å), K2–Te2 (3.47 Å), K1–Te1 (3.47 Å), Te2–Y (3.10 Å), Dy–Te2 (5.43 Å), Te2–Y (5.42 Å), K2–Te1 (5.65 Å) and Te1–Y (5.42 Å) don't count, since on relaxing one of the two atoms goes back to its own site, or to another site of its element, or a like atom takes the site that it left. Further pairs were relaxed only with that potential, which puts K1–Y (4.80 Å), Dy–K2 (4.80 Å), K2–Y (4.80 Å) and 2 more higher, though it can misrank them.", "The remaining notes are on the crystal's structure and ground state.", "The ground state's band edges weren't searched for again with spin–orbit coupling, so its gap with that may be too wide."]}, "run_times": {"this_property": ["The learned potential PET-OMat, relaxations of a supercell with an antisite pair, 2 runs (60 atoms): 48 s (13 defect positions) and 78 s (10 defect positions) on 16 vCPUs.", "Our DFT code, r²SCAN+rVV10 relaxation in a fixed cell, 33 runs (60 atoms, 4 k-points): from 16 s (4 steps) to 4.4 min (23 steps) on 16 vCPUs, summing to 62 min.", "Our DFT code, r²SCAN+rVV10 single point, 50 runs (60 atoms): from 21 s (8 k-points) to 4.2 min (8 k-points, spin-polarised) on 16 vCPUs, summing to 71 min.", "Our DFT code, r²SCAN+rVV10 single point, 2 runs (12 atoms): 17 s (20 k-points) and 25 s (40 k-points) on 4 vCPUs (Intel Xeon).", "Together these used 36 vCPU-hours.", "Its runs, timed or not, include those on the perfect crystal."]}}